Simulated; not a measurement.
{"formula": "CeAgSb2", "space_group": "P4/nmm", "property": "plasma frequency and Fermi velocity", "method": {"name": "r²SCAN+rVV10", "program": "The DFT code and BoltzTraP2 26.3.1", "known_error": "In our tests on 28 metals, its plasma frequencies missed the measured ones by 13% in the median and were mostly too high, most of all in the magnets Fe and FeSn, at 1.7 and 2.6 times the measured."}, "notes": ["The sums over the Fermi surface are at 300 K, without spin–orbit coupling. The plasma frequency is Drude's, unscreened. All electrons are taken to have one mean free path λ, which isn't calculated. Correlations that make electrons heavier are left out.", "These are the figures of the magnetic order that is given, and can change much with that order.", "Where Ce's 4f states lie at the Fermi level, their correlation can make the real velocity and plasma frequency far lower.", "The remaining notes are on the crystal's structure and ground state.", "r²SCAN leaves the 4f electron of trivalent Ce at the Fermi level, which can make an insulator a metal. A partly filled 4f shell has several states in r²SCAN, and a calculation can end in one that is up to 0.1 eV per atom above the lowest.", "r²SCAN+rVV10 can give a metal moments that are too large, or that the real one lacks, and can choose the wrong order."], "caution": "Some of these results are doubtful; see the notes after them.", "structure": {"origin_choice": 2, "cell": {"a": 4.359, "c": 10.762}, "sites": [["Ce", "2c", 0.25, 0.25, 0.2634], ["Ag", "2a", 0.75, 0.25, 0], ["Sb", "2b", 0.75, 0.25, 0.5], ["Sb", "2c", 0.25, 0.25, 0.8263]], "relaxed_in": "r²SCAN+rVV10", "starting_structure": "a measured one from the Crystallography Open Database"}, "values": {"plasma_frequency_eV": 2.92, "rms_fermi_velocity_1e5_m_per_s": 3.32, "resistivity_times_mean_free_path_1e-16_ohm_m2": 28.9, "lowest_plasma_frequency_eV": 0.87, "highest_plasma_frequency_eV": 3.52, "resistivity_times_mean_free_path_along_best_axis_1e-16_ohm_m2": 20.7, "resistivity_times_mean_free_path_along_worst_axis_1e-16_ohm_m2": 141}, "ground_state": {"method": "r²SCAN+rVV10", "program": "dft", "energy_above_hull_meV_per_atom": 0, "magnetic_order": "antiferromagnetic", "kind_of_order_is_decided_in_this_method": false}, "notes_on_the_results": {"notes": ["The plasma frequency is 3.52 eV in the ab plane and 0.87 along c, with a root mean square of 2.92. On their own k-mesh, these sums have 0.76 states per eV and atom at the Fermi level.", "The resistivity times λ is 20.7 × 10⁻¹⁶ Ω m² in the ab plane and 141 along c, with a harmonic mean of 28.9.", "A check of the slopes at some points suggests that the interpolation makes the plasma frequency about 4% too low.", "The remaining notes are on the crystal's structure and ground state.", "The magnetic order is undecided, since the states that were compared may fill their orbitals differently."]}, "run_times": {"this_property": ["r²SCAN+rVV10 single point with band energies, 43 runs (16 atoms, 216 k-points, spin-polarised): from 2.4 min (bands at 50 k-points) to 6.4 min (bands at 576 k-points) on 16 vCPUs (AMD EPYC), summing to 3.4 h.", "BoltzTraP2, band interpolation and Boltzmann transport, 5 runs (16 atoms, 16 bands): from 8 s (50 irreducible k-points) to 24 s (1,573 irreducible k-points) on 4 vCPUs (AMD EPYC), summing to 65 s.", "BoltzTraP2, band interpolation and Boltzmann transport, 2 runs (16 atoms, 16 bands): 1.9 min (4,329 irreducible k-points) and 13 min (12,100 irreducible k-points) on 32 vCPUs.", "Together these used 62 vCPU-hours."]}}